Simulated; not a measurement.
{"formula": "CuV2F12", "space_group": "P-1", "property": "lattice thermal conductivity", "of": {"temperature_K": 300}, "method": {"name": "the phonons' Boltzmann equation with three-phonon, four-phonon and isotope scattering but none by spins, and wave-like tunnelling between branches, on forces from r²SCAN+rVV10", "program": "The DFT code, phono3py 4.13 and FourPhonon 1.3, with our own scripts for the force constants", "known_error": "Our test against measurement left out runs that failed such a check."}, "notes": ["The crystal is taken as perfectly ordered, and any mixing of its elements on one kind of site, as in a solid solution, would usually lower the conductivity, and greatly if their masses differ widely.", "The forces are those of the ferromagnetic state that was calculated, at 0 K. Heat that the spins carry is left out, and so is their scattering of phonons. That scattering would lower the lattice's part, above all where the spins are disordered. In our test at 300 K, MnF₂, MnO and MnTe, and NiO and Fe₂O₃ with a U, came out at 0.7 to 1.4 times their measured conductivities, but Cr₂O₃ at 3.4 times.", "An element's sites are numbered in the order in which the structure lists them.", "Wavevectors q are in the reciprocal axes of the conventional cell.", "The remaining notes are on the crystal's structure and ground state.", "Without a U, the gap in r²SCAN+rVV10 of a compound with moments on an open d shell can be several times too narrow.", "r²SCAN+rVV10 can choose the wrong magnetic order, or give one to a crystal that really has none."], "caution": "Some of these results are doubtful; see the notes after them.", "values": {"conductivity_W_per_m_K": null}, "structure": {"cell": {"a": 4.825, "b": 5.131, "c": 8.432, "alpha": 75.56, "beta": 87.9, "gamma": 62.92}, "sites": [["Cu", "1a", 0, 0, 0], ["V", "2i", 0.2285, 0.5108, 0.7321], ["F", "2i", 0.1705, 0.2662, 0.2781], ["F", "2i", 0.1937, 0.2551, 0.9312], ["F", "2i", 0.2068, 0.2691, 0.6307], ["F", "2i", 0.2576, 0.7393, 0.8708], ["F", "2i", 0.2849, 0.741, 0.5632], ["F", "2i", 0.3601, 0.7124, 0.2124]], "relaxed_in": "r²SCAN+rVV10", "starting_structure": "a guess, made by putting other elements into another crystal's structure, and relaxing or resizing it with learned potentials"}, "ground_state": {"method": "r²SCAN+rVV10", "program": "dft", "energy_above_hull_meV_per_atom": 0, "magnetic_order": "ferromagnetic", "kind_of_order_is_decided_in_this_method": false}, "notes_on_the_results": {"notes": ["The conductivity isn't settled, since much of the heat would pass by tunnelling between modes, which this method overestimates in a crystal of weakly bound layers, chains or molecules.", "The solution itself came to 1.30 W/(m K), as a mean over directions. That and the figures below may be far off, and count as no values. The force constants were fitted to the forces in 142 randomly displaced supercells, with Born charges found by perturbation theory with PBEsol+U, on the crystal as relaxed in that, with a U of 7 eV on Cu and 2.4 eV on V.", "By direction, the solution came to 1.20 W/(m K) along a, 2.03 along b and 0.87 along c, and its principal values are 0.79, 1.07 and 2.04. The lowest lies 1° from the normal to a and b. The lowest isn't settled, since much of it is tunnelling between modes, which this method overestimates across weakly bound layers or chains.", "The heat capacity is 2.75 MJ/(m³ K). In displacements as large as classical thermal motion's, the cubic forces are 18% of the harmonic ones. The strongest bonds set that figure, which says little of a loosely held atom. Over all the modes, most of which carry little heat, the phonons' widths are on average 5.0% of their frequencies, and would be 3.3% without four-phonon scattering. Four-phonon collisions make 24% of the scattering of those that carry the heat.", "Half of the heat is carried by phonons below 44 cm⁻¹, and nine tenths below 265, in a spectrum that reaches 817 and whose widest gap runs from 658 to 717. Half is carried by free paths of over 7.3 nm, in modes that hold 1.1% of the heat capacity. Half is carried by phonons that are faster than 2.1 km/s, and half by those that live longer than 3.1 ps. These medians follow whichever modes still carry the heat, so more scattering can raise them.", "By frequency, in steps of 50 cm⁻¹ from zero, the shares of the heat are 57, 25, 4, 2, 2, 2, 1, 1 and 1%, with 5% above 450. By branch, counted from the lowest at each wavevector, the first 6 carry 24, 26, 26, 2, 2 and 1%, and the other 39 together 18%.", "These are the 8 modes with the largest shares of the heat on this mesh of 495 wavevectors, each with its number of equivalent wavevectors, its frequency, speed and lifetime, and their joint share: branch 3 at q = (0, 1/9, 0), ×2, 38 cm⁻¹, 4.5 km/s, 8.1 ps, 2.8%; branch 3 at q = (1/11, 1/9, 0), ×2, 33 cm⁻¹, 4.2 km/s, 9.1 ps, 2.8%; branch 1 at q = (1/11, 0, 0), ×2, 13 cm⁻¹, 2.5 km/s, 23 ps, 2.3%; branch 3 at q = (1/11, 1/9, 1/5), ×2, 38 cm⁻¹, 4.2 km/s, 6.1 ps, 1.8%; branch 3 at q = (0, 1/9, 1/5), ×2, 43 cm⁻¹, 4.3 km/s, 5.5 ps, 1.8%; branch 3 at q = (1/11, 0, 0), ×2, 22 cm⁻¹, 3.3 km/s, 9.6 ps, 1.6%; branch 2 at q = (1/11, 1/9, 0), ×2, 20 cm⁻¹, 2.5 km/s, 14 ps, 1.4%; branch 2 at q = (0, 1/9, 0), ×2, 20 cm⁻¹, 2.6 km/s, 12 ps, 1.3%. The modes nearest Γ also stand for the longer waves that the mesh misses, so their shares, and those of the lowest frequencies, depend on the mesh. The four-phonon rates are sampled at random, so the lifetime and share of a mode that is scattered mostly that way can be far off.", "It would be 33% higher without four-phonon scattering, the same with one isotope of each element, and the same by relaxation times, which treat every collision as resisting the flow. Tunnelling between modes gives 26% of it, or 0.33 W/(m K), which is left out of the shares of the heat above. Our own correction for the longest sound waves, which phono3py's mesh samples poorly, gives 10% of the conductivity. In grains of 100 nm, whose walls scatter every phonon, it is 1.19 W/(m K), or 92% as much. That includes 0.34 W/(m K) of tunnelling, which was calculated again with the walls' scattering added to the modes' widths. Of the heat in those grains, tunnelling aside, half is carried below 48 cm⁻¹ and nine tenths below 287, and the lowest three branches carry 73%. Tunnelling isn't calculated again for the mean values without four-phonon scattering and with one isotope of each element, but is held at 0.33 W/(m K).", "By the fitted force constants, the lowest optical mode at Γ is 79 cm⁻¹, moving the atoms mostly along b, with 78% of its kinetic energy on F (28% on F1 and 16% on F5) and 22% on V; and the lowest mode of the waves that double the cell, at q = (0, 0, 1/2), is 25 cm⁻¹, moving the atoms mostly along b, with 56% of its kinetic energy on F (12% on F2 and 11% on F4), 25% on V and 19% on Cu. Under 40 cm⁻¹ the fit can be off by tens of cm⁻¹, and can hide a weak instability. A mode can be low because its atoms are heavy, so these shares needn't show which atom is held most loosely.", "At 300 K its phonons are strongly damped. Heat then also shifts their frequencies, which is left out, and can change the value by a third or more.", "A separate calculation of its harmonic spectrum, by frozen waves, found no imaginary mode at its own wavevectors.", "The remaining notes are on the crystal's structure and ground state.", "The magnetic order is undecided, since the lowest states are too close to rank with confidence."]}, "run_times": {"this_property": ["Drawing of randomly displaced supercells: 2 s on 4 vCPUs (AMD EPYC).", "r²SCAN+rVV10 single point, 146 runs (spin-polarised): from 13 s (45 atoms, 2×2×2 k-mesh) to 88 s (75 atoms, 3×3×3 k-mesh) on 16 vCPUs (AMD EPYC), summing to 72 min.", "PBEsol+U single point, 4 runs (15 atoms, spin-polarised): from 9 s (32 k-points, light settings) to 19 s (75 k-points) on 4 vCPUs (AMD EPYC), summing to 55 s.", "PBEsol+U search for the lowest filling of the orbitals, 2 runs (15 atoms, 18 k-points, spin-polarised, light settings): 10 to 16 s each on 4 vCPUs (AMD EPYC).", "PBEsol+U relaxation, 3 runs (15 atoms, spin-polarised): from 11 s (60 k-points, 2 steps) to 41 s (75 k-points, 15 steps) on 16 vCPUs (AMD EPYC), summing to 76 s.", "PBEsol+U single point with band energies, 2 runs (15 atoms, 196 k-points, spin-polarised): 19 s (bands at 36 k-points) and 20 s (bands at 133 k-points) on 16 vCPUs (AMD EPYC).", "PBEsol+U DFPT permittivity and Born charges with their ground state (15 atoms, 60 k-points, further k-points of its own for the field's response, spin-polarised): 39 s on 16 vCPUs (AMD EPYC).", "phono3py and FourPhonon, phonon Boltzmann transport with three-phonon scattering and randomly sampled four-phonon processes, after a fit of force constants to given forces (15 atoms, 495 three-phonon q-points): 8.9 min on 16 vCPUs (AMD EPYC).", "Together these used 22 vCPU-hours."]}}